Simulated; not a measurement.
{"material": "ZrO2 with Ce on 6.25% of the cation sites, as a (111) film at +2% biaxial strain", "series": ["Fluorite oxides with 2 Ce on cation sites, in a cell of 32 formula units, as a (111) film at +2% strain: the host changes", "ZrO2 with 2 X on cation sites, in a cell of 32 formula units, as a (111) film at +2% strain: the element X changes", "ZrO2 with 2 Ce on cation sites, in a cell of 32 formula units, as a (111) film: the strain changes", "ZrO2 with n Ce on cation sites, in a cell of 32 formula units, as a (111) film at +2% strain: the number n changes"], "method": "Plane-wave PAW DFT in our DFT code, with static nuclei, in a neutral periodic cell of 32 formula units, Zr30Ce2O64. Structures were searched with the learned potential PET-MAD, which also proposed the steps, and relaxed on r²SCAN+rVV10's forces at the k-point (¼, ¼, ¼). Values in r²SCAN, PBEsol and LDA are each relaxed again in that functional, on its own lattice, and HSE06's are single points on the r²SCAN+rVV10 structures. Energies, gaps and charges are taken on four k-points that include Γ, after a search for lower electronic states, which also tries spin in the main method, and in the others if the gap is narrow. A gap is between the last filled and the first empty level there, a defect's included. The smooth cutoff is centred at 570 eV, or 510 eV in HSE06. The film is a bulk cell with no surfaces, whose plane is held at this strain from the same composition's stress-free polar phase (positive is tensile). It can stretch and shear out of that plane. The polar phase's long axis is a, its polar and spacer layers alternate along b, and its polar axis is c. Space groups are those of the pure oxides. The starting state was tested for a plateau by relaxing its atoms further, towards 0.001 eV/Å, and then its cell if they moved, and any fall of over 0.5 meV per formula unit was kept. The reversed states and any minimum on a route weren't tested so. The cations are in one fixed quasi-random arrangement. Coordinations are Hoppe's effective ones, with their weighted bond lengths. The dopants' and vacancies' sites aren't searched again in the reversed state, so it can differ in energy. Uniform reversal is a climbing elastic band on which the rows of anions along c are held in step, as is the ions' net shift along a and b. The atoms are otherwise free. A barrier is its top over the starting state. That top wasn't tested for a second unstable direction, so a lower way may lie beside it. The polarisation is half the charge that a reversal moves along c, by Berry phases. Those phases, and the images' and the reversed state's energies, are at (¼, ¼, ¼). The steepest slope is the field along c at which the band's own path would run downhill throughout. Nothing is relaxed in a field, so it only estimates the intrinsic coercive field. Real films switch by nuclei and moving walls, at lower fields. The free path holds no atoms, and its barrier depends on the cell's size. It was searched with PET-MAD, on which its way between the saddles rests. The other methods have only the saddle that is highest in the main one.", "known_errors": ["The checks against measurements give mean differences, for r²SCAN+rVV10 unless another method is named. Our marks were set beforehand. A value's is in brackets, and changes between compositions or stresses have to be within 50% of their size, with 80% going the right way.", "The polarisation by the tetragonal route, against spontaneous ones inferred from Y-doped HfO2 films: 12% off on 3 values (mark 20%). This met our marks.", "That polarisation, against √3 times the remanent one of (111) HfO2 films with Ce, Y or Zr: 2.1 times as large on 5 values (mark 20%); the changes are 46% off; 2 of 2 go the right way. This missed our marks. A remanent value counts only the part of a film that is polar and switches.", "The steepest slope of a uniform reversal's energy against its polarisation, on the route where it's least, against the coercive fields along c of (111) HfO2 films with Ce, Y or Zr: 7.7 times as large on 5 values (mark 50%). This missed our marks. Films switch by nuclei and moving walls.", "Barriers have no measured values. Other dopants weren't checked, nor the effects of vacancies or strain.", "VASP's r²SCAN+rVV10 differs by 4% on 22 barriers (of 74 meV per formula unit on average).", "In undoped crystals, on 24 barriers (of 106 meV per formula unit on average), the differences from the RPA are 5% for r²SCAN+rVV10, 7% for r²SCAN, 5% for PBEsol, 9% for LDA and 12% for HSE06.", "The free path is searched twice, the second time harder, and the lower sound one is kept. ", "Our DFT code warns that the Berry phases' mesh is coarse, but 2×2×4 k-points changed 15 polarisations by 0.3% at most.", "Another quasi-random arrangement of the dopants changed 48 uniform barriers by 11% on average, and 37 meV per formula unit at most."], "starting_state": {"r²SCAN+rVV10": {"a_b_c_A": [5.335, 5.132, 5.144], "angles_deg": [91.4, 91.4, 91.3], "volume_per_cation_site_A3": 35.18, "by_element": {"Ce": {"coordination": 6.6, "bond_A": 2.275, "bader_charge_e": 2.42}, "Zr": {"coordination": 6.6, "bond_A": 2.156, "bader_charge_e": 2.69}, "O": {"coordination": 3.3, "bond_A": 2.162, "bader_charge_e": -1.34}}, "mean_anion_shifts_from_fluorite_A": {"tetragonal_along_a": 0.363, "polar_along_c": 0.254, "antipolar_along_c": 0.253}, "mean_stress_in_the_plane_GPa": 6.3}, "gap_eV": {"r²SCAN+rVV10": 2.3, "HSE06": 3.9}}, "uniform_reversal": {"by the tetragonal structure": {"motion": "The threefold oxygens go back through their fluorite sites, and the same layers end polar.", "barrier_meV_per_formula_unit": {"r²SCAN+rVV10": 21.8, "r²SCAN": 20.4, "PBEsol": 22.5, "HSE06": 19.1}, "polarisation_uC_per_cm2": {"r²SCAN+rVV10": 44.8, "r²SCAN": 42.2, "PBEsol": 45.6, "LDA": 47.8}, "steepest_slope_as_a_field_there_and_back_MV_per_cm": {"r²SCAN+rVV10": [6.8, 6.6], "r²SCAN": [6.4, 6.0], "PBEsol": [7.1, 6.7], "LDA": [6.0, 6.0]}, "reversed_state's_energy_meV_per_formula_unit": {"r²SCAN+rVV10": -2.4, "r²SCAN": -2.5, "PBEsol": -2.6, "LDA": -3.0}, "r²SCAN+rVV10": {"tetragonal_minimum": "a distorted one, in which only 60% of the Hf and Zr that could have eight bonds keep them", "polarisation_normal_to_the_film_uC_per_cm2": 25.5, "anions'_mean_travel_against_the_cations_A": 0.504, "effective_charge_of_an_anion_over_that_travel_e": -1.95, "images": {"charge_switched_uC_per_cm2": [0.0, 6.2, 12.4, 18.7, 23.6, 34.9, 45.2, 47.8, 55.8, 64.9, 75.1, 82.7, 89.5], "energy_meV_per_formula_unit": [0.0, 4.4, 13.5, 20.3, 21.7, 15.1, 9.7, 12.0, 16.5, 19.4, 13.5, 2.9, -2.4], "largest_force_left_eV_per_A": 0.03}}, "top": {"r²SCAN+rVV10": {"a_b_c_A": [5.301, 5.144, 5.141], "angles_deg": [91.3, 91.8, 91.5], "volume_per_cation_site_A3": 35.01, "by_element": {"Ce": {"coordination": 7.1, "bond_A": 2.293, "bader_charge_e": 2.42}, "Zr": {"coordination": 6.2, "bond_A": 2.138, "bader_charge_e": 2.69}, "O": {"coordination": 3.1, "bond_A": 2.147, "bader_charge_e": -1.34}}, "mean_anion_shifts_from_fluorite_A": {"tetragonal_along_a": 0.325, "polar_along_c": 0.116, "antipolar_along_c": 0.11}, "mean_stress_in_the_plane_GPa": 3.6}, "gap_eV": {"r²SCAN+rVV10": 2.51, "HSE06": 4.06}}}, "with the layers changing roles": {"motion": "The spacer layers turn polar as the polar ones turn into spacers. Halfway is the Pbcn structure, or the tetragonal one where the antipolar shift vanishes.", "barrier_meV_per_formula_unit": {"r²SCAN+rVV10": 20.5, "r²SCAN": 19.4, "PBEsol": 19.8, "HSE06": 19.3}, "polarisation_uC_per_cm2": {"r²SCAN+rVV10": 45.2, "r²SCAN": 42.6, "PBEsol": 46.0, "LDA": 48.3}, "steepest_slope_as_a_field_there_and_back_MV_per_cm": {"r²SCAN+rVV10": [6.3, 6.2], "r²SCAN": [5.6, 5.6], "PBEsol": [6.0, 6.0], "LDA": [5.7, 6.0]}, "reversed_state's_energy_meV_per_formula_unit": {"r²SCAN+rVV10": 0.0, "r²SCAN": 0.0, "PBEsol": 0.0, "LDA": 0.0}, "antipolar_shift_near_halfway_A": {"r²SCAN+rVV10": 0.0, "r²SCAN": 0.0, "PBEsol": 0.0, "LDA": 0.0}, "r²SCAN+rVV10": {"polarisation_normal_to_the_film_uC_per_cm2": 25.8, "anions'_mean_travel_against_the_cations_A": 0.509, "effective_charge_of_an_anion_over_that_travel_e": -1.95, "images": {"charge_switched_uC_per_cm2": [0.0, 7.5, 15.0, 24.5, 29.9, 36.1, 44.1, 53.3, 59.7, 66.1, 75.5, 83.0, 90.4], "energy_meV_per_formula_unit": [0.0, 5.4, 15.2, 20.4, 18.9, 14.9, 11.0, 14.0, 18.4, 20.4, 15.1, 5.3, 0.0], "largest_force_left_eV_per_A": 0.04}}, "top": {"r²SCAN+rVV10": {"a_b_c_A": [5.298, 5.144, 5.14], "angles_deg": [91.3, 91.9, 91.6], "volume_per_cation_site_A3": 34.98, "by_element": {"Ce": {"coordination": 7.0, "bond_A": 2.289, "bader_charge_e": 2.42}, "Zr": {"coordination": 6.2, "bond_A": 2.141, "bader_charge_e": 2.69}, "O": {"coordination": 3.1, "bond_A": 2.149, "bader_charge_e": -1.34}}, "mean_anion_shifts_from_fluorite_A": {"tetragonal_along_a": 0.319, "polar_along_c": -0.112, "antipolar_along_c": 0.097}, "mean_stress_in_the_plane_GPa": 4.0}, "gap_eV": {"r²SCAN+rVV10": 2.53, "HSE06": 4.09}}}, "across the cation planes": {"motion": "The threefold oxygens go on through a plane of cations, by the Pbcm structure. That moves charge the opposite way to the other two routes.", "barrier_meV_per_formula_unit": {"r²SCAN+rVV10": 146.2, "r²SCAN": 158.1, "PBEsol": 149.0, "LDA": 150.3, "HSE06": 178.1}, "polarisation_uC_per_cm2": {"r²SCAN+rVV10": 72.5, "r²SCAN": 74.4, "PBEsol": 72.3, "LDA": 71.8}, "steepest_slope_as_a_field_there_and_back_MV_per_cm": {"r²SCAN+rVV10": [13.9, 14.2], "r²SCAN": [14.6, 14.8], "PBEsol": [14.6, 14.8], "LDA": [15.5, 16.0]}, "reversed_state's_energy_meV_per_formula_unit": {"r²SCAN+rVV10": -5.5, "r²SCAN": -5.6, "PBEsol": -5.5, "LDA": -6.0}, "r²SCAN+rVV10": {"polarisation_normal_to_the_film_uC_per_cm2": 41.3, "anions'_mean_travel_against_the_cations_A": 0.782, "effective_charge_of_an_anion_over_that_travel_e": -2.03, "images": {"charge_switched_uC_per_cm2": [0.0, 8.9, 20.4, 35.2, 52.6, 71.5, 91.7, 109.5, 124.4, 135.9, 144.9], "energy_meV_per_formula_unit": [0.0, 8.3, 35.6, 80.1, 126.0, 145.7, 124.5, 77.0, 31.2, 2.9, -5.5], "largest_force_left_eV_per_A": 0.05}}, "top": {"r²SCAN+rVV10": {"a_b_c_A": [5.373, 5.067, 5.085], "angles_deg": [92.8, 91.6, 91.6], "volume_per_cation_site_A3": 34.54, "by_element": {"Ce": {"coordination": 6.4, "bond_A": 2.28, "bader_charge_e": 2.4}, "Zr": {"coordination": 6.0, "bond_A": 2.139, "bader_charge_e": 2.67}, "O": {"coordination": 3.0, "bond_A": 2.132, "bader_charge_e": -1.33}}, "mean_anion_shifts_from_fluorite_A": {"tetragonal_along_a": 0.361, "polar_along_c": 0.634, "antipolar_along_c": 0.632}, "mean_stress_in_the_plane_GPa": 7.6}, "gap_eV": {"r²SCAN+rVV10": 2.29, "HSE06": 3.84}}}}, "easiest_uniform_route": {"r²SCAN+rVV10": "with the layers changing roles or by the tetragonal structure (within 2 meV)", "r²SCAN": "with the layers changing roles or by the tetragonal structure (within 2 meV)", "PBEsol": "with the layers changing roles", "HSE06": "by the tetragonal structure or with the layers changing roles (within 2 meV)"}, "lowest_free_path_found": {"search": "PET-MAD relaxed 14 paths, towards 3 reversed states. The one that was kept, by its r²SCAN+rVV10 top, began as the route with the layers changing roles, taken as a moving front. It has 2 high summits in PET-MAD, of which r²SCAN+rVV10 refined 1.", "barrier_meV_per_formula_unit": {"r²SCAN+rVV10": 17.0, "r²SCAN": 15.6, "PBEsol": 15.8, "LDA": 14.0, "HSE06": 15.0}, "r²SCAN+rVV10": {"barrier_eV_per_cell": 0.54, "barrier_over_the_lowest_uniform_one": 0.83, "rows_of_oxygen_at_the_top": {"under a fifth of the way": 0, "on their way": 8, "over four fifths of the way": 8}}, "top": {"r²SCAN+rVV10": {"a_b_c_A": [5.295, 5.141, 5.138], "angles_deg": [91.4, 91.9, 91.7], "volume_per_cation_site_A3": 34.92, "by_element": {"Ce": {"coordination": 7.1, "bond_A": 2.292, "bader_charge_e": 2.42}, "Zr": {"coordination": 6.2, "bond_A": 2.139, "bader_charge_e": 2.69}, "O": {"coordination": 3.1, "bond_A": 2.148, "bader_charge_e": -1.34}}, "mean_anion_shifts_from_fluorite_A": {"tetragonal_along_a": 0.32, "polar_along_c": -0.119, "antipolar_along_c": 0.098}, "mean_stress_in_the_plane_GPa": 3.3}, "gap_eV": {"r²SCAN+rVV10": 2.54, "HSE06": 4.09}}}, "changes": {"from": "ZrO2 with Ce on 6.25% of the cation sites, as a (111) film at 0% biaxial strain", "the barrier to uniform reversal by the tetragonal structure, in meV per formula unit": {"r²SCAN+rVV10": -12.2, "r²SCAN": -12.7, "PBEsol": -9.8, "HSE06": -13.4, "methods_agree_on_the_sign": "yes"}, "the barrier to uniform reversal with the layers changing roles, in meV per formula unit": {"r²SCAN+rVV10": -11.6, "r²SCAN": -12.1, "PBEsol": -10.8, "LDA": -9.0, "HSE06": -12.0, "methods_agree_on_the_sign": "yes"}, "the barrier to uniform reversal across the cation planes, in meV per formula unit": {"r²SCAN+rVV10": 13.5, "r²SCAN": 13.3, "PBEsol": 11.4, "LDA": 13.1, "HSE06": 13.0, "methods_agree_on_the_sign": "yes"}, "the barrier on the lowest free path found, in meV per formula unit": {"r²SCAN+rVV10": -13.8, "r²SCAN": -14.9, "PBEsol": -13.6, "LDA": -11.3, "HSE06": -15.7, "methods_agree_on_the_sign": "yes"}, "the polarisation that reverses by the tetragonal structure, in μC/cm²": {"r²SCAN+rVV10": -6.1, "r²SCAN": -6.6, "PBEsol": -5.9, "LDA": -5.4, "methods_agree_on_the_sign": "yes"}, "the polarisation that reverses across the cation planes, in μC/cm²": {"r²SCAN+rVV10": 4.3, "r²SCAN": 4.7, "PBEsol": 4.1, "LDA": 3.5, "methods_agree_on_the_sign": "yes"}}, "r²SCAN+rVV10_structure_at_the_top_with_the_layers_changing_roles": {"cell_A": [[10.596, -0.094, -0.147], [-0.193, 10.285, -0.147], [-0.193, -0.094, 10.277]], "fractional_positions": {"Ce": "0.0023 0.0026 0.0214; 0.2470 0.4987 0.2666", "Zr": "0.0098 0.0017 0.5240; 0.9924 0.2595 0.2811; 0.9941 0.2582 0.7761; 0.0016 0.5031 0.0220; 0.0110 0.4992 0.5267; 0.9910 0.7580 0.2778; 0.9935 0.7510 0.7720; 0.2445 0.9936 0.2737; 0.2442 0.9934 0.7710; 0.2564 0.2459 0.0140; 0.2578 0.2500 0.5194; 0.2438 0.4931 0.7740; 0.2558 0.7540 0.0199; 0.2532 0.7520 0.5230; 0.5108 0.0004 0.0249; 0.5115 0.9998 0.5275; 0.4939 0.2524 0.2769; 0.4942 0.2557 0.7773; 0.5089 0.4970 0.0276; 0.5098 0.5016 0.5270; 0.4931 0.7588 0.2788; 0.4909 0.7550 0.7796; 0.7430 0.9944 0.2741; 0.7425 0.9881 0.7732; 0.7556 0.2488 0.0221; 0.7553 0.2491 0.5213; 0.7418 0.4931 0.2744; 0.7416 0.4897 0.7729; 0.7524 0.7442 0.0195; 0.7549 0.7480 0.5192", "O": "0.1681 0.1157 0.1301; 0.0863 0.1127 0.3754; 0.1714 0.1069 0.6220; 0.1005 0.1205 0.8713; 0.0929 0.3690 0.1451; 0.1412 0.3662 0.4038; 0.0999 0.3694 0.6502; 0.1479 0.3703 0.8987; 0.1566 0.6155 0.1156; 0.0881 0.6214 0.3852; 0.1667 0.6114 0.6288; 0.0834 0.6078 0.8700; 0.1046 0.8651 0.1530; 0.1483 0.8729 0.4010; 0.0983 0.8680 0.6472; 0.1459 0.8662 0.8935; 0.4150 0.1310 0.1296; 0.3378 0.1429 0.3748; 0.4183 0.1378 0.6270; 0.3452 0.1369 0.8765; 0.3571 0.3712 0.1405; 0.4000 0.3812 0.3993; 0.3500 0.3799 0.6479; 0.3965 0.3846 0.8938; 0.4099 0.6317 0.1323; 0.3457 0.6492 0.3844; 0.4156 0.6362 0.6306; 0.3366 0.6410 0.8774; 0.3512 0.8770 0.1502; 0.3976 0.8906 0.3961; 0.3508 0.8800 0.6492; 0.3941 0.8838 0.8987; 0.6647 0.1099 0.1299; 0.5896 0.1138 0.3818; 0.6701 0.1087 0.6293; 0.5929 0.1155 0.8808; 0.6002 0.3646 0.1462; 0.6477 0.3676 0.3966; 0.5994 0.3659 0.6460; 0.6456 0.3685 0.8972; 0.6626 0.6088 0.1293; 0.5890 0.6147 0.3812; 0.6677 0.6087 0.6289; 0.5877 0.6152 0.8827; 0.5978 0.8664 0.1458; 0.6468 0.8685 0.3964; 0.5986 0.8653 0.6474; 0.6438 0.8678 0.8973; 0.9053 0.1464 0.1351; 0.8384 0.1395 0.3802; 0.9192 0.1409 0.6269; 0.8445 0.1284 0.8830; 0.8468 0.3870 0.1461; 0.8942 0.3864 0.3986; 0.8510 0.3807 0.6497; 0.8937 0.3741 0.8990; 0.9122 0.6418 0.1273; 0.8370 0.6416 0.3744; 0.9135 0.6383 0.6236; 0.8393 0.6261 0.8832; 0.8457 0.8787 0.1490; 0.8960 0.8851 0.3965; 0.8490 0.8820 0.6443; 0.8868 0.8683 0.8908"}}, "run_times": ["tighter r²SCAN+rVV10 relaxations of the phases in our DFT code, 6 runs (96 atoms): 109 to 492 s each on 8 vCPUs (AMD EPYC, Intel Xeon).", "one route's r²SCAN+rVV10 relaxations and elastic bands in our DFT code, with starts and steps from PET-MAD, 4 runs (96 atoms): 1,383 to 2,268 s each on 8 vCPUs (Intel Xeon).", "a search for paths with PET-MAD, and its r²SCAN+rVV10 saddles in our DFT code, 2 runs (96 atoms): 1,403 to 1,800 s each on 16 vCPUs (AMD EPYC, Intel Xeon).", "r²SCAN+rVV10 single points in our DFT code, with a search for lower electronic states and Bader charges (96 atoms): 4,266 s on 8 vCPUs (Intel Xeon).", "the phases, bands and saddle relaxed again in r²SCAN, in our DFT code, with steps from PET-MAD (96 atoms): 3,788 s on 8 vCPUs (Intel Xeon).", "tighter r²SCAN relaxations of the phases in our DFT code (96 atoms): 308 s on 8 vCPUs (Intel Xeon).", "r²SCAN single points in our DFT code, with a search for lower electronic states (96 atoms): 2,701 s on 8 vCPUs (Intel Xeon).", "the phases, bands and saddle relaxed again in PBEsol, in our DFT code, with steps from PET-MAD (96 atoms): 4,763 s on 8 vCPUs (Intel Xeon).", "tighter PBEsol relaxations of the phases in our DFT code (96 atoms): 855 s on 8 vCPUs (Intel Xeon).", "PBEsol single points in our DFT code, with a search for lower electronic states (96 atoms): 400 s on 8 vCPUs (AMD EPYC).", "the phases, bands and saddle relaxed again in LDA, in our DFT code, with steps from PET-MAD (96 atoms): 3,107 s on 8 vCPUs (Intel Xeon).", "tighter LDA relaxations of the phases in our DFT code (96 atoms): 177 s on 8 vCPUs (Intel Xeon).", "LDA single points in our DFT code, with a search for lower electronic states (96 atoms): 716 s on 8 vCPUs (Intel Xeon).", "HSE06 single points in our DFT code, with a search for lower electronic states (96 atoms): 91 s on one H100.", "r²SCAN+rVV10 single points in our DFT code, with a search for lower electronic states and Berry phases (96 atoms): 5,110 s on 8 vCPUs (Intel Xeon).", "r²SCAN single points in our DFT code, with a search for lower electronic states and Berry phases (96 atoms): 1,893 s on 8 vCPUs (AMD EPYC 9755).", "PBEsol single points in our DFT code, with a search for lower electronic states and Berry phases (96 atoms): 4,147 s on 8 vCPUs (Intel Xeon).", "LDA single points in our DFT code, with a search for lower electronic states and Berry phases (96 atoms): 1,106 s on 8 vCPUs (Intel Xeon)."]}